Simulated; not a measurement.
{"formula": "URe2", "space_group": "Cmcm", "property": "Bader charges", "method": {"name": "r²SCAN, with Bader's analysis of the density", "program": "our DFT code", "known_error": "In our tests on over 100 crystals, our DFT code's and VASP's mean charges of an element differed by 0.01 e in the median, and by about 0.3 e at most, in perchlorates, where our DFT code's match a calculation with all the electrons."}, "notes": ["Sites are numbered by element in the order of the structure's list, and are given only where an element's atoms differ by 0.05 e or more.", "A Bader charge is not an oxidation state: in a salt it's usually smaller, and in an alloy it also counts how the atoms share the space.", "Our own script averages the atoms' charges, and gives any maximum of the density on a bond between two like atoms of a non-metal or metalloid to those atoms.", "Electrons between the atoms, as in an electride, count as an atom's unless the density has a maximum there.", "The values leave out spin–orbit coupling.", "The remaining notes are on the crystal's structure and ground state.", "A partly filled 5f shell has several states in r²SCAN, and a calculation can end in one that is up to 0.1 eV per atom above the lowest, with another gap and another ranking of the magnetic orders. In our tests, r²SCAN's volumes for metals with moments on uranium ran from 4% too small to 7% too large. An order of the 5f electrons can distort a crystal far more here than it really does: in our tests it strained a cubic one by 3.5%.", "DFT can miss strong correlation in the 5f bands of uranium, so the real states at the Fermi level may be quite different.", "r²SCAN can give a metal moments that are too large, or that the real one lacks, and can choose the wrong order."], "caution": "The crystal's structure or ground state is in some doubt; see the notes after the results.", "values": {"mean_charges_e": {"U": 1.19, "Re": -0.59}, "charges_of_unlike_sites_e": {"Re1": -0.54, "Re2": -0.52, "Re3": -0.65}, "mean_basin_volumes_Å3": {"U": 18.8, "Re": 17.9}}, "structure": {"cell": {"a": 5.883, "b": 8.63, "c": 8.604}, "sites": [["U", "8f", 0, 0.3338, 0.068], ["Re", "4a", 0, 0, 0], ["Re", "4c", 0, 0.8223, 0.25], ["Re", "8g", 0.2472, 0.5804, 0.25]], "relaxed_in": "r²SCAN", "starting_structure": "a calculated one from the Materials Project"}, "ground_state": {"method": "r²SCAN", "program": "our DFT code", "energy_above_hull_meV_per_atom": 0, "magnetic_order": "ferromagnetic", "kind_of_order_is_decided_in_this_method": false}, "notes_on_the_results": {"notes": ["The remaining notes are on the crystal's structure and ground state.", "The crystal's relaxation began in space group P6_3/mmc with 12 atoms in the primitive cell, and didn't keep that symmetry.", "The ground state's moments on uranium are the spins alone, without the orbital moments that spin–orbit coupling brings. The real moments on uranium, and their order, may be quite different, and in many such metals they vanish.", "The magnetic order is undecided, since an order that lay near or below parallel spins in rougher runs has no final run on this structure."]}, "run_times": {"this_property": ["Our DFT code, r²SCAN single point with Bader charges (24 atoms, 300 k-points, spin-polarised): 6.7 min on 16 vCPUs (AMD EPYC)."]}}